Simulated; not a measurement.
{"formula": "HfPd9Ag2", "space_group": "P4/mmm", "property": "orbital make-up of the electronic states", "method": {"name": "r²SCAN, with Löwdin's projections of the states", "program": "our DFT code", "known_error": "In our tests on 61 crystals, our DFT code and VASP agreed within 0.05 eV on a centre and 1 point on a share nine times in ten, but another choice of orbitals often changes a share by 10 to 60% of itself, and typically moves a centre by 0.1 eV, or by 0.3 for an early metal's d and 0.7 for a metal's p."}, "notes": ["Our DFT code projects the states on free atoms' orbitals, made orthogonal by Löwdin's method, and our own script averages over energy, so counts and shares are approximate.", "A shell's centre is the mean energy of the middle 80% of its filled states, over all its element's atoms, and its marks are the means around their 10% and 90% points. Its count includes its share of the bonds, so a formally empty shell has one too.", "Energies are from the Fermi level, and states are counted down to −12 eV, or −17 for Hf 5d. A shell may have gaps between its marks, so its centre is a mean and needn't be a level. Weight in a distant band can pull a mark far out, and the centre too.", "Densities of states are of both spins, and are converged to about 5%, except beside narrow peaks and in dips. Those at the Fermi level are averaged over about 0.1 eV, so beside a steep edge they take in its tail.", "The rest of the states lies in shells that aren't named, such as most elements' outer s, or in no orbital, as between the atoms. Most metals' empty p shells aren't projected on, so their neighbours' counts and shares take in part of that weight.", "These states are calculated without spin–orbit coupling, which would split Hf 5d."], "values": {"filled_shells": {"Hf 5d": {"electrons_per_atom": 2.7, "centre_eV": -3.24, "lower_mark_eV": -5.1, "upper_mark_eV": -1.0}, "Pd 4d": {"electrons_per_atom": 9.3, "centre_eV": -2.52, "lower_mark_eV": -4.7, "upper_mark_eV": -0.7}, "Ag 4d": {"electrons_per_atom": 9.8, "centre_eV": -4.32, "lower_mark_eV": -5.3, "upper_mark_eV": -2.0}}, "states_at_the_fermi_level_per_eV_per_atom": 0.73, "mean_states_per_eV_per_atom_in_ranges_from_the_fermi_level": {"−1.5 to 0 eV": 1.47, "−0.3 to 0 eV": 0.99, "0 to 0.3 eV": 0.49, "0 to 1.5 eV": 0.31}, "shares_at_the_fermi_level_percent": {"Pd 4d": 84, "Hf 5d": 4, "Ag 4d": 2, "the rest": 11}, "states_at_the_fermi_level_per_eV_per_atom_of_its_element": {"Hf 5d": 0.32, "Pd 4d": 0.82, "Ag 4d": 0.074}}, "structure": {"cell": {"a": 3.982, "c": 11.81}, "sites": [["Hf", "1a", 0, 0, 0], ["Pd", "1c", 0.5, 0.5, 0], ["Pd", "2e", 0, 0.5, 0.5], ["Pd", "2h", 0.5, 0.5, 0.3317], ["Pd", "4i", 0, 0.5, 0.164], ["Ag", "2g", 0, 0, 0.335]], "relaxed_in": "r²SCAN", "starting_structure": "a calculated one from the Alexandria database"}, "ground_state": {"method": "r²SCAN", "program": "our DFT code", "energy_above_hull_meV_per_atom": 28, "magnetic_order": "none"}, "notes_on_the_results": {"notes": ["Within 1.5 eV of the Fermi level the density of states, per eV and atom and averaged over about 0.1 eV, is highest (2.07) at −1.45 eV. Within 1.5 eV of the Fermi level it is lowest (0.16) at the upper end of that range."]}, "run_times": {"this_property": ["Our DFT code, r²SCAN single point with density of states (12 atoms, 243 k-points, 1,734-point k-mesh for the density of states): 15 s on 16 vCPUs (AMD EPYC)."]}}